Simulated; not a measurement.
{"material": "amorphous Zr₆₄Y₃₆ oxynitride with 50% N", "nominal_atomic_percent": {"N": 29.64, "O": 29.64, "Y": 14.66, "Zr": 26.06}, "how_its_cells_were_made": "The learned potential PET-MAD-S 1.6 cooled 6 melts of about 100 atoms (starting temperature 4000 to 4400 K) at 95 to 790 K/ps, with its pressure corrected to DFT's, to 45% of their starting temperature, and then to 300 K in a few ps. VASP, in r²SCAN+rVV10 without spin, then relaxed each glass's atoms and volume at 0 K. Springs kept the hot anions from pairing. So fast a quench leaves more disorder than a real glass has, and the composition may really crystallise or unmix.", "cell": "Number 6 of 6. One cell's values scatter about the glass's.", "atoms_in_the_cell": {"N": 30, "O": 30, "Y": 14, "Zr": 27}, "structure": {"method": "A learned potential's quench, last relaxed in r²SCAN+rVV10 by our DFT code.", "cubic_cell_side_angstrom": 11.214, "positions_angstrom": {"N": [[7.17, 0.57, 1.96], [5.72, 4.47, 8.44], [5.91, 7.8, 9.11], [9.76, 0.2, 10.56], [8.55, 2.65, 7.7], [0.19, 2.46, 4.59], [4.73, 10.43, 8.75], [7.32, 9.48, 0.05], [5.58, 1.17, 6.41], [4.13, 1.96, 9.82], [2.63, 8.39, 4.1], [2.18, 0.43, 8.42], [8.26, 5.72, 5.52], [10.33, 7.37, 4.13], [3.21, 3.24, 6.9], [4.03, 1.32, 3.57], [4.42, 10.91, 1.03], [3.09, 4.6, 9.43], [1.71, 10.9, 2.98], [2.63, 3.65, 4.2], [9.65, 0.65, 6.05], [7.24, 1.01, 9.54], [8.57, 5.0, 2.27], [0.37, 9.76, 5.51], [10.73, 10.58, 7.99], [9.47, 3.14, 0.02], [8.54, 5.5, 9.31], [5.4, 9.47, 3.79], [7.93, 10.13, 7.75], [10.04, 7.55, 7.42]], "O": [[6.07, 5.5, 0.15], [10.65, 8.55, 10.65], [6.46, 7.89, 5.98], [0.56, 2.41, 7.46], [0.8, 2.87, 10.15], [1.96, 8.41, 8.22], [9.97, 1.26, 1.89], [3.89, 6.99, 6.83], [3.07, 9.06, 10.37], [4.06, 9.67, 6.25], [10.61, 4.36, 6.68], [0.93, 7.97, 1.94], [8.31, 9.79, 4.86], [0.36, 5.15, 2.04], [3.89, 3.76, 0.94], [8.56, 2.75, 4.1], [3.93, 5.99, 4.04], [9.77, 9.65, 2.37], [6.67, 3.03, 0.28], [8.64, 7.02, 0.26], [5.22, 7.95, 1.21], [1.53, 0.07, 11.12], [0.11, 5.6, 10.0], [6.19, 3.81, 5.81], [2.9, 6.28, 1.36], [1.11, 2.61, 1.63], [5.62, 3.65, 3.2], [6.35, 6.43, 3.54], [2.49, 0.57, 5.57], [1.24, 5.86, 5.62]], "Y": [[10.22, 3.41, 2.51], [8.85, 0.38, 3.53], [1.77, 4.6, 0.3], [1.86, 6.16, 3.41], [7.15, 6.21, 7.59], [5.17, 1.93, 1.76], [6.44, 10.17, 5.94], [7.93, 7.68, 4.24], [10.23, 6.81, 1.91], [4.85, 5.54, 2.06], [10.2, 3.82, 8.99], [0.89, 9.84, 9.5], [1.69, 8.0, 6.2], [2.98, 8.52, 1.24]], "Zr": [[6.67, 10.26, 9.37], [6.0, 10.01, 1.81], [10.22, 6.2, 5.86], [9.73, 9.49, 6.51], [4.46, 2.89, 4.85], [3.44, 10.5, 4.13], [4.01, 8.52, 8.53], [0.08, 1.43, 0.25], [3.53, 0.06, 10.39], [9.33, 9.71, 0.4], [1.37, 3.75, 5.82], [0.61, 0.43, 6.57], [3.93, 5.03, 7.66], [8.08, 4.7, 0.25], [9.6, 2.65, 5.86], [7.34, 4.55, 4.05], [0.51, 9.33, 3.45], [9.02, 0.6, 8.31], [4.69, 7.64, 4.81], [1.84, 1.82, 3.37], [8.1, 1.5, 0.21], [9.99, 6.93, 9.49], [2.29, 2.55, 8.76], [6.58, 7.47, 10.98], [6.51, 2.64, 7.58], [4.88, 3.83, 10.34], [3.85, 0.35, 7.16]]}}, "density": {"method": "The volume that VASP's r²SCAN+rVV10 gave after the learned potential's quench.", "known_error": "It was 4% from the measured density (root mean square) in 45 oxide glasses and dense films.", "g_per_cm3": 5.43}, "thermal_conductivity": {"method": "Calculated by the harmonic theory of Allen and Feldman, in r²SCAN+rVV10 without spin, by our plane-wave PAW DFT code. That relaxed the cell's atoms again at its volume, to 0.003 eV/Å, and found its force constants by perturbation theory, at 500 eV and Γ. They were interpolated to 4×4×4 wavevectors, with the long-ranged forces of the Born charges. A mode's diffusivity sums its couplings to the others by the heat flux, and we gave that sum's delta function a Gaussian's standard deviation of 1.1 meV, which is four spacings of the lower half of the modes. The modes have Bose–Einstein statistics, and the structure is frozen at every temperature. Anharmonicity, the long free paths of sound waves, any electrons' heat and a film's interfaces are left out.", "known_error": "It usually reads low, and it failed its check on films. For about 55 bulk oxide glasses at room temperature, it gave a median 0.8 of the measured value, and 0.65 to 1.1 for eight in ten. About a quarter of those were measured as diffusivities, which we multiplied by our own heat capacities. For 19 oxide and nitride films the median was 0.8 too, but that range was 0.5 to 1.6, and it predicted the changes between one laboratory's films no better than assuming none. In–Zn and In–Ga–Zn oxides read 0.45 to 0.75, and no oxide of Hf or Zr could be checked. Other temperatures are nearly unchecked, and the cold values can be much lower still, as Si₃N₄'s was at 100 K.", "at_300_k_w_per_m_k": 0.934, "along_x_y_and_z_at_300_k_w_per_m_k": [0.99, 0.928, 0.884], "by_temperature_w_per_m_k": {"100 K": 0.488, "150 K": 0.667, "200 K": 0.792, "250 K": 0.876, "300 K": 0.934, "400 K": 1.0, "500 K": 1.04, "600 K": 1.06}}, "dielectric_response": {"method": "Perturbation theory in r²SCAN+rVV10 by our DFT code, on a shifted 2×2×2 mesh, with the ions' part from the harmonic modes at Γ. One soft mode can dominate that part in a cell.", "known_error": "These weren't themselves checked against measurements. In 356 oxide cells both constants were a median 2% above those of a method in VASP, whose static constant erred by about 25% against measured oxides. That one was 1.6 to 1.8 times too high for five of nine films with much La or Zr, and only 0.4 to 0.6 of the four highest measured constants, those of Nb₂O₅, SrTa₂O₆, LaLuO₃ and a bismuth borate.", "electronic_dielectric_constant": 6.0, "static_dielectric_constant": 31.0, "mean_born_charges_e": {"N": -3.27, "O": -2.76, "Y": 3.99, "Zr": 4.62}}, "notes_on_the_results": {"remarks": ["4 of the 6 melts showed Bragg peaks at first, and ended amorphous only when cooled again, faster."]}, "run_times": ["r²SCAN+rVV10 relaxation, perturbation theory with a field and Allen–Feldman sums in our DFT code (101 atoms): 411 s on 16 vCPUs (AMD EPYC)."]}